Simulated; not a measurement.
{"formula": "BaBPO5", "space_group": "P3_221", "property": "point defect", "of": {"defect": "Ba vacancy"}, "method": {"name": "HSE06 supercell at one k-point, with the atoms held where r²SCAN left them after a search in PBEsol, and corrected for its size", "program": "VASP 6.6.1, with our DFT code for the band gap and the permittivities, and pydefect 0.10.1 for the correction", "known_error": "This sort of defect wasn't checked systematically, but donors' levels deeper than 0.1 eV were 0.3 eV from measured ones on average, and anion vacancies' 0.5 eV; it binds localised holes less deeply than our study in r²SCAN, by up to 2 eV in the widest gaps."}, "notes": ["Only the nearest neighbours are listed, so longer bonds may be left out.", "The remaining notes are on the crystal's structure and ground state.", "The gap in r²SCAN is typically 20 to 30% too narrow, by our tests."], "caution": "Some of these results are doubtful; see the notes after them.", "structure": {"cell": {"a": 7.136, "c": 6.996}, "sites": [["Ba", "3a", 0.3939, 0, "2/3"], ["B", "3a", 0.9069, 0, "2/3"], ["P", "3b", 0.3891, 0, "1/6"], ["O", "3b", 0.9596, 0, "1/6"], ["O", "6c", 0.1391, 0.3216, 0.9633], ["O", "6c", 0.1433, 0.5702, 0.7006]], "relaxed_in": "r²SCAN", "starting_structure": "a measured one from the Crystallography Open Database"}, "values": {"host_band_gap_eV": 7.53, "stable_charges": [2, 1, -1, -2], "further_charges_may_be_stable": true, "transition_levels": [{"charges": "+2/+1", "above_valence_band_eV": 0.29, "below_conduction_band_eV": 7.24}, {"charges": "+1/-1", "above_valence_band_eV": 0.94, "below_conduction_band_eV": 6.59}, {"charges": "-1/-2", "above_valence_band_eV": 1.06, "below_conduction_band_eV": 6.47}]}, "ground_state": {"method": "r²SCAN", "program": "our DFT code", "energy_above_hull_meV_per_atom": 0, "magnetic_order": "none"}, "notes_on_the_results": {"notes": ["Charges from +4 to −2 were calculated, in a supercell of 72 atoms whose images lie 10.0 Å apart. There, at one mean-value k-point, away from Γ, VASP relaxed 42 defect structures with PBEsol, and then, with r²SCAN, the best at each charge that the defect held. A relaxation stops, often at its first step in the second functional, once it is predicted to gain under 4 meV more in the first or 8 meV in the second, and that gain is counted. One that runs out of steps may have up to 50 meV left. The size correction (after Kumagai and Oba) uses a static permittivity of 7.8.", "VASP then ran HSE06 on five of the defect's structures and on the perfect cell, with the atoms held. Those are the states that were stable in r²SCAN or might become so, and the hybrid hasn't tested any other charge. The valence-band top is the perfect cell's highest level, moved by r²SCAN's step from its k-point to the true top, and the gap of 7.5 eV is HSE06's by our DFT code.", "As the Fermi level rises through the gap, the defect's charge goes from +2 to +1, then −1, then −2. (+2/+1) lies 0.29 eV above the valence-band top and 7.24 eV below the conduction-band bottom. (+1/−1) lies 0.94 eV above the valence-band top and 6.59 eV below the conduction-band bottom. It takes more than one electron at once, but there the charge 0 lies 0.06 eV higher, so near that a negative U isn't shown. (−1/−2) lies 1.06 eV above the valence-band top and 6.47 eV below the conduction-band bottom.", "Counting from the valence-band top, the study from r²SCAN's energies, in the same gap, has (+2/+1) at 0.32 eV; (+1/−1) unsettled at 0.41 eV; (−1/−2) at 2.07 eV. That study's energy at a charge of −1 isn't plain r²SCAN's, whose self-interaction tends to spread a carrier. The trapped hole's energy is taken from its orbital, as calculated in the same structure without that carrier. Not all of that study's levels are settled.", "At a charge of −2, its 10 nearest O (at first 2.68 to 2.92 Å away) move by up to 0.2 Å outwards and 0.1 Å inwards. At a charge of −1, with one unpaired electron and 86% of the atoms' spin on two O, its 10 nearest O (at first 2.68 to 2.92 Å away) move by up to 0.2 Å outwards and 0.1 Å inwards. At a charge of +1, with one unpaired electron and 79% of the atoms' spin on one O, one O atom nearby moves 2.0 Å, and then has 1 O at 1.36 Å. At a charge of +2, one O atom nearby moves 2.5 Å, and then has 2 O at 1.39 to 1.56 Å.", "At a charge of +2, HSE06 leaves a force of 1.1 eV/Å, net of any in the perfect cell, on an atom, so that state might gain up to some tenths of an eV by relaxing. With self-interaction taken out, the study in r²SCAN traps a hole 2.07 eV from the valence-band top, at a charge of −1. Methods can differ by half an eV or more on such a carrier, even on one structure.", "At a charge of +2 at least one starting structure didn't settle, or rearranged the whole cell, and is left out. At a charge of 0 or above, the vacancy's holes can bond the anions around it in many ways. So further starting structures brought those anions together, or moved one towards the empty site. The most promising new structures, if any, were also relaxed in r²SCAN, and count where it finds them clearly lower. A still lower one isn't ruled out. That near the valence-band top, and at so high a charge, (+2/+1) may not lie in the gap at all, given the error of the correction for the cell's size.", "In the study in r²SCAN, the last hole at a charge of +2 is bound hardly more deeply, if at all, than one that traps itself in the perfect crystal, which gains 0.75 eV with its self-interaction avoided. So it may belong or pass to the host, and that charge may not be stable. HSE06 often makes so wide a gap too narrow, by a few tenths of an eV or, in the widest, by over 2 eV, so levels may lie further from one edge or both than is given, and one just inside the true gap may be missed."]}, "run_times": {"this_property": ["Our DFT code, r²SCAN single point (24 atoms, 48 k-points): 18 s on 4 vCPUs (Intel Xeon Platinum 8375C).", "Our DFT code, HSE06 single point (24 atoms, 18 k-points): 37 s on 16 vCPUs (AMD EPYC).", "Our DFT code, r²SCAN single point with band energies (24 atoms, 80 k-points, bands at 4 k-points): 21 s on 4 vCPUs (Intel Xeon 6975P-C).", "Our DFT code, r²SCAN DFPT Γ-point phonons, permittivity and Born charges with their ground state (24 atoms, 48 k-points, further k-points of its own for the field's response): 55 s on 16 vCPUs (AMD EPYC).", "pydefect, finite-size charge corrections, 41 runs: 2 to 6 s each on 4 vCPUs, summing to 2.0 min.", "Its runs, timed or not, include those on the perfect crystal, and the semilocal search for the defect's structures."]}}